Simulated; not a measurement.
{"formula": "SrZnGa2Al", "space_group": "I-4m2", "property": "plasma frequency and Fermi velocity", "method": {"name": "r²SCAN", "program": "The DFT code and BoltzTraP2 26.3.1", "known_error": "In our tests on 28 metals, its plasma frequencies missed the measured ones by 13% in the median and were mostly too high, most of all in the magnets Fe and FeSn, at 1.7 and 2.6 times the measured."}, "notes": ["BoltzTraP2 interpolated the bands from 180 irreducible k-points. The sums over the Fermi surface are at 300 K, without spin–orbit coupling. The plasma frequency is Drude's, unscreened. All electrons are taken to have one mean free path λ, which isn't calculated. Correlations that make electrons heavier are left out."], "values": {"plasma_frequency_eV": 4.9, "rms_fermi_velocity_1e5_m_per_s": 8.95, "resistivity_times_mean_free_path_1e-16_ohm_m2": 19.3, "lowest_plasma_frequency_eV": 3.3, "highest_plasma_frequency_eV": 5.54, "resistivity_times_mean_free_path_along_best_axis_1e-16_ohm_m2": 15.6, "resistivity_times_mean_free_path_along_worst_axis_1e-16_ohm_m2": 36.3}, "structure": {"cell": {"a": 4.286, "c": 11.111}, "sites": [["Sr", "2a", 0, 0, 0], ["Zn", "2c", 0, 0.5, 0.25], ["Ga", "4e", 0, 0, 0.3847], ["Al", "2d", 0, 0.5, 0.75]], "relaxed_in": "r²SCAN", "starting_structure": "a calculated one from the Alexandria database"}, "ground_state": {"method": "r²SCAN", "program": "dft", "energy_above_hull_meV_per_atom": 0, "magnetic_order": "none"}, "notes_on_the_results": {"notes": ["The plasma frequency is 5.54 eV in the ab plane and 3.30 along c, with a root mean square of 4.90. On their own k-mesh, these sums have 0.23 states per eV and atom at the Fermi level.", "The resistivity times λ is 15.6 × 10⁻¹⁶ Ω m² in the ab plane and 36.3 along c, with a harmonic mean of 19.3."]}, "run_times": {"this_property": ["r²SCAN single point with band energies, 3 runs (5 atoms, 512 k-points): from 17 s (bands at 89 k-points) to 31 s (bands at 320 k-points) on 4 vCPUs (AMD EPYC), summing to 69 s.", "BoltzTraP2, band interpolation and Boltzmann transport, 2 runs (5 atoms, 3 bands): 7 s (89 irreducible k-points) and 9 s (180 irreducible k-points) on 4 vCPUs (Intel Xeon).", "Together these used 5.7 vCPU-minutes."]}}